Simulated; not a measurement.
{"formula": "KTlIn2I4", "space_group": "P2/m", "property": "refractive index and optical absorption", "method": {"name": "r²SCAN+rVV10 by independent particles, moved to HSE06's gap, without excitons, local fields, phonons or spin–orbit coupling", "program": "dft", "known_error": "In our tests on 54 crystals with direct gaps over 1.2 eV, it missed the refractive index measured below the gap by 3% on average, while Abbe numbers were about a quarter too high, and absorption near the edge was often only half the measured."}, "notes": ["If p, d or f levels of Tl and I form a band edge, spin–orbit coupling mixes them, which can shrink the spread between polarisations.", "The onsets share the error of HSE06's gap. In our tests on ten halides of Tl or Pb, HSE06 without spin–orbit coupling missed the measured gap by 0.3 eV on average, either way.", "In our tests on five halides of Tl or Pb, HSE06's gap with the coupling was 0.4 to 1.0 eV narrower than the measured one.", "Coordinates of k are in the reciprocal axes of the conventional cell.", "The remaining notes are on the crystal's structure and ground state.", "Without spin–orbit coupling, the gap in r²SCAN+rVV10 of a halide of Tl or Pb is typically about 10% too narrow.", "With spin–orbit coupling a gap in r²SCAN+rVV10 is usually too narrow, so it needn't be nearer the real one than the gap without."], "caution": "Some of these results are doubtful; see the notes after them.", "structure": {"cell": {"a": 8.507, "b": 4.901, "c": 8.513, "beta": 109.37}, "sites": [["K", "1a", 0, 0, 0], ["Tl", "1f", 0, 0.5, 0.5], ["In", "1e", 0.5, 0.5, 0], ["In", "1g", 0.5, 0, 0.5], ["I", "2m", 0.2519, 0, 0.752], ["I", "2n", 0.2513, 0.5, 0.2492]], "relaxed_in": "r²SCAN+rVV10", "starting_structure": "a calculated one from the Alexandria database"}, "values": {"refractive_index_at_long_wavelengths": 2.32, "electronic_permittivity": 5.39, "refractive_index_at_589_nm": 2.55, "birefringence_at_long_wavelengths": 0.002, "birefringence_at_589_nm": 0.008, "abbe_number": null, "onset_of_direct_absorption_at_1_per_μm_eV": 2.42, "onset_above_band_gap_eV": 0.17, "onset_of_direct_absorption_at_10_per_μm_eV": 3.15, "direct_absorption_at_589_nm_per_μm": 0, "efficiency_of_an_ideal_solar_cell_0.5_μm_thick_by_direct_absorption_percent": 13.9}, "ground_state": {"method": "r²SCAN+rVV10", "program": "dft", "energy_above_hull_meV_per_atom": 43, "magnetic_order": "none"}, "notes_on_the_results": {"notes": ["Every transition is moved up by 0.33 eV, which makes the least direct gap 2.25 eV, as in HSE06. That is also its band gap.", "The transition across r²SCAN+rVV10's least direct gap, at the zone-boundary point k = (0.5, 0.5, −0.5), is allowed: its Kane energy 2|p|²/m is 1.21 eV, as a mean over polarisations.", "Some polarisation reaches 1 per μm at 2.32 eV, and at 2.52 eV all of them do, a spread of 0.19 eV. The first polarisation lies along b and the last at 32° from c, 90° apart.", "Up to 9 eV, the mean ε₂, smoothed by 0.1 eV, has peaks of 13 at 4.7 eV and 4.0 at 7.1 eV.", "The mean index rises by 0.2468 from 656 to 486 nm, for an Abbe number of 6.3, which doesn't count, since the crystal absorbs at or near those wavelengths.", "Sunlight (AM1.5G) offers 9.8 mA/cm² above the band gap of 2.25 eV, of which a film 500 nm thick on a mirror, with no reflection at its front, absorbs 7.8. With only the radiative loss of a perfect absorber with that gap, a film's efficiency would be 13.9%.", "Spin–orbit coupling, which is left out, narrows the least direct gap by 0.26 eV, and may move the onsets by as much. The absorption at 589 nm could then be much stronger."]}, "run_times": {"this_property": ["HSE06 single point with band energies (8 atoms, 45 k-points, bands at 4 k-points): 18 s on 16 vCPUs (AMD EPYC).", "r²SCAN+rVV10 single point with independent-particle optics (8 atoms, 54 k-points, 114 bands, k·p interpolation between the k-points): 80 s on 4 vCPUs (Intel Xeon).", "r²SCAN+rVV10 single point with independent-particle optics (8 atoms, 54 k-points, 1 k-point for the optics, 19 empty bands): 32 s on 4 vCPUs (Intel Xeon).", "Together these used 12 vCPU-minutes."]}}